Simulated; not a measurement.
{"reaction": "[CeF₃(H₂O)₅]⁺ + e⁻ ⇌ [CeF₃(H₂O)₄] + H₂O", "what": "Reduction of Ce(IV) with 3 × fluoride, at a net charge of +1, to Ce(III), with no proton", "ligand": {"name": "fluoride", "as_a_neutral_molecule": "HF", "SMILES_without_its_movable_protons,_and_with_its_donors_numbered": "[F-:1]"}, "about": "An equilibrium in water at 25 °C and infinite dilution, of the sort that decides what wet etches, cleans and polishes dissolve and keep in solution. A complex here has one central atom, and is given in its lowest form found, with whatever number of bound waters that has. Ions and ligands are crossed to fill series, so many of these species would really precipitate, polymerise or react further, or form too slowly to be seen, and none of that is considered.", "series": ["Reduction of M(IV) with 3 × fluoride, at a net charge of +1, to M(III), with no proton", "Reduction of Ce(IV) with 3 × L, at a net charge of +1, to Ce(III), with no proton", "Reduction of Ce(IV) with n × fluoride, at a net charge of +4 − n, to Ce(III), with no proton", "Reduction of Ce(IV) with 3 × fluoride, at a net charge of q, to Ce(III), with no proton"], "method": {"solvent": "There are two models of the water, both inside a continuum. The fuller one gives each solute 12 explicit outer waters, beyond any that are bound to its centre. The other has no outer waters. The continuum has no hydrogen bonds, and hydrates small or highly charged ions too weakly, so without outer waters a reaction that neutralises charge is often too favourable by many powers of ten.", "structures": "The learned potential OrbMol-v2, with a cheap continuum and corrections from DFT, searched the number of bound waters, the donors, the protons' places, the shape and the conformation. The lowest forms were then relaxed in B3LYP-D4 by PySCF, in C-PCM water with SMD's radii, with def2-SVP on H to F, def2-TZVP on heavier atoms (less the main groups' f functions), and diffuse functions on N, chalcogens and halogens. They were ranked by their free energy in ωB97M-V, the main method, less 8 kJ/mol for each bound water, which is our estimate of its gain from outer waters. The lowest was given outer waters, as were any close second and any likely form with one or two more bound waters, which may last only among outer ones. The lowest of those was then taken, by that method and the potential's vibrations, or by DFT's own where those were in doubt. It's used in every method. The model with no outer waters uses the form from which that cluster was begun, which needn't be its own lowest. Except under its clusters, a species is described below as it is with no outer waters.", "outer_waters": "The learned potential searched about 250 arrangements of the outer waters on that form, and B3LYP-D4 relaxed the whole of the likeliest cluster in which the solute keeps its protons and ligands. Its vibrations are from one-sided differences of DFT's forces, less the potential's estimate of their anharmonic error. A solute X has the chemical potential of X(H₂O)₁₂, less that of (H₂O)₁₂ at a twelfth of the liquid's concentration. One minimum so stands for the liquid's many arrangements. Bound waters may come off as it relaxes, which leaves more than 12 outer ones, and those further ones are subtracted at water's own chemical potential. The solute's conformation isn't searched again among the waters, so it may keep an inner hydrogen bond that they would really open. A free ligand, or an ion with only water's ligands, usually has the mean of two or three independent searches. Any CCSD(T) value with outer waters is ωB97M-V's, plus what CCSD(T) changes in the reaction without them, in which each proton is for this counted as H₃O⁺ less H₂O. There is none if a species has another form among the waters.", "free_energies": "All methods share the terms for nuclear motion: a rigid rotor with B3LYP-D4's unscaled harmonic vibrations, from differences of its forces, with Grimme's free-rotor entropy for modes under about 100 cm⁻¹. Small imaginary wavenumbers, which waters' nearly free turns often give, count as real. The terms include the spin's multiplicity and the symmetry number, which for a complex and its clusters is that of its donors on the nearest ideal polyhedron, halved if it's chiral and its ligand isn't. A linear complex has the whole molecule's, if that is larger. Other forms, conformers and orbital degeneracy aren't counted. Solutes are at 1 mol/L, and water is the pure liquid.", "stand_ins": "So it searched again, with a closed-shell element standing in for the centre, for the forms and outer waters of [CeF₃(H₂O)₅]⁺, and for the forms and outer waters of [CeF₃(H₂O)₄]. DFT relaxed both results with the real element, and the second was taken if it was clearly lower or a new form.", "energies": "Final energies are single points by PySCF, in the def2-TZVPD basis with density fitting, in SMD's continuum of water at 25 °C, with SMD18's radii for Br and I and at least 2 Å for each metal. Elements past Kr have def2's scalar-relativistic core potentials, and there is no other relativity, no spin–orbit coupling and no counterpoise correction. The second continuum is C-PCM, with 1.2 times the van der Waals radii (1.32 Å for H, and at least 2.4 Å for metals) and no surface tensions. The values in a vacuum are on the same structures. There most ions with two or more negative charges don't bind their last electrons, which only the basis holds in. Ce has def2-TZVP, with no diffuse functions. Open shells are unrestricted. Several fillings of the centre's open shell were tried where its levels lie close. ", "water": "With outer waters, a water molecule's chemical potential is the step from (H₂O)₁₂ to (H₂O)₁₃, by the means of about 16 searches of each. Without them, it's that of one molecule in the continuum, at 55.34 mol/L.", "protons": "With outer waters, the proton's chemical potential is calculated, as the step from (H₂O)₁₂ to H⁺(H₂O)₁₂. Without them it isn't calculated: its hydration free energy is −1112.5 kJ/mol, which Tissandier and colleagues derived from measurements (as given by Kelly, Cramer and Truhlar, J. Phys. Chem. B 111, 408).", "electrons": "The electron is at the standard hydrogen electrode, with H₂ gas at 1 bar calculated in the same method.", "properties": "Charges, spins and Wiberg's bond orders are of ωB97M-V's orbitals in SMD, in intrinsic atomic orbitals that are built on the free atoms' Hartree–Fock orbitals. The frontier levels are that calculation's too, where the lowest empty one is often a diffuse state, and the dipole is about the centre of mass.", "tests": "Of 464 species that were searched again with twice the starts, 13 came out over 14 kJ/mol lower with outer waters, which is 2.5 powers of ten in a constant, and 13 as much higher. The largest fall was 25 kJ/mol. Of 925 searches of outer waters on ions that had several, 1 ended over 25 kJ/mol above their middle one, or the lower of two. Such a stray is left out, but wouldn't be noticed in a complex with a ligand, which nearly always has only one. In 189 reactions with no outer waters, ωB97M-V/def2-QZVPPD was 2.9 kJ/mol from the main method on average (4.2% of their free energies' mean size). In 189 reactions with no outer waters, ωB97M-V by Psi4 was 0.9 kJ/mol from the main method on average (1.3% of their free energies' mean size).", "runs": "The runs below include those on rival forms, whose warnings needn't apply to the forms that are used."}, "results": [{"model": "with 12 outer waters", "equation": "[CeF₃(H₂O)₅]⁺ + e⁻ ⇌ [CeF₃(H₂O)₄] + H₂O", "known_error": "Against 76 potentials that were measured, or follow from measured constants, ωB97M-V's values with 12 outer waters were 0.20 V off on average (34% of their mean size), with a mean error of +0.12. The other methods' average misses were: PBE0-D3(BJ) 0.19, r²SCAN-D4 0.31, CCSD(T) 0.08 (on 12). Between like-charged cases that differ only in the ion or the ligand, the 104 changes were off by 35% of their measured mean size, and 96% of the 83 of 0.2 V or more had the right sign. Within one oxidation state, the 46 changes were off by 14% of their measured mean size, and 100% of the 35 of 0.2 V or more had the right sign. The check of ωB97M-V, whose marks were 0.3 V, 50% and 85%, was passed. For the 4 with this case's charges, the mean error was +0.19. For the 3 with this ion, the mean error was +0.38. Too few have this ligand to give an error for those.", "scatter": "Independent searches of one solute's outer waters scatter by about 6 kJ/mol, which here is a standard deviation of about 0.08 in the value.", "standard potential against the hydrogen electrode, in V": {"ωB97M-V": 1.22, "PBE0-D3(BJ)": 1.43, "r²SCAN-D4": 0.37}, "agreement": "The 3 methods agree in sign, and span 1.06, or 87% of ωB97M-V's value. They share the structures and the model of the water, whose errors aren't in that spread."}, {"model": "with no outer waters", "equation": "[CeF₃(H₂O)₅]⁺ + e⁻ ⇌ [CeF₃(H₂O)₄] + H₂O", "known_error": "Against 76 potentials that were measured, or follow from measured constants, ωB97M-V's values with no outer waters were 0.47 V off on average (83% of their mean size), with a mean error of +0.43. The other methods' average misses were: PBE0-D3(BJ) 0.36, r²SCAN-D4 0.27, LC-ωPBE-D3(BJ) 0.44, CCSD(T) 0.29 (on 12). Between like-charged cases that differ only in the ion or the ligand, the 104 changes were off by 29% of their measured mean size, and 99% of the 83 of 0.2 V or more had the right sign. Within one oxidation state, the 46 changes were off by 18% of their measured mean size, and 100% of the 35 of 0.2 V or more had the right sign. The check of ωB97M-V, whose marks were 0.3 V, 50% and 85%, was missed. For the 4 with this case's charges, the mean error was +0.48. For the 3 with this ion, the mean error was +0.79. Too few have this ligand to give an error for those.", "standard potential against the hydrogen electrode, in V": {"ωB97M-V": 1.09, "PBE0-D3(BJ)": 1.03, "r²SCAN-D4": 0.07, "LC-ωPBE-D3(BJ)": 1.41}, "agreement": "The 4 methods agree in sign, and span 1.34, or 123% of ωB97M-V's value. They share the structures and the model of the water, whose errors aren't in that spread.", "in_another_continuum": {"ωB97M-V in C-PCM": 1.14}}], "free_energy's_parts_kJ_per_mol, with H₂ as the reductant": {"ωB97M-V energy in a vacuum": 945.7, "ωB97M-V SMD solvation": 125.4, "the protons' cited hydration": -1112.5, "B3LYP-D4 nuclear motion, with spin and symmetry": -63.6, "total with no outer waters": -105.0, "ωB97M-V change to the model with outer waters": -12.7, "total with 12 outer waters": -117.7}, "species": [{"species": "[CeF₃(H₂O)₅]⁺", "spin": "singlet", "coordination_number": 8, "shape": "dodecahedral", "bonds_to_the_centre": [{"donor": "F", "B3LYP-D4_lengths_Å": [2.102, 2.109, 2.11], "ωB97M-V_bond_orders": [0.94, 0.94, 0.93]}, {"donor": "H₂O", "B3LYP-D4_lengths_Å": [2.541, 2.543, 2.569, 2.57, 2.573], "ωB97M-V_bond_orders": [0.33, 0.33, 0.32, 0.31, 0.31]}], "ωB97M-V_charges_e": {"Ce": 1.42, "F, on average": -0.45, "H₂O, on average": 0.18}, "most_positive_proton": {"on": "O", "ωB97M-V_charge_e": 0.432, "B3LYP-D4_bond_length_Å": 0.971}, "ωB97M-V_levels_eV": {"highest filled": -12.138, "lowest empty": -1.77}, "ωB97M-V_dipole_D": 11.75, "ωB97M-V_SMD_solvation_energy_kJ_per_mol": -421.8, "B3LYP-D4_zero_point_energy_kJ_per_mol": 326.0, "symmetry_number": 1, "searched": {"relaxations by the learned potential": 528, "constitutions ranked by DFT": 27, "forms that DFT began to relax": 19}, "other_forms": [{"form": "[CeF₃(H₂O)₆]⁺", "spin": "singlet", "shape": "tricapped trigonal prismatic", "donors": {"F": 3, "H₂O": 6}, "free_energy_above_it_with_no_outer_waters_kJ_per_mol": {"ωB97M-V": 16.5, "PBE0-D3(BJ)": 22.6, "r²SCAN-D4": 13.1, "LC-ωPBE-D3(BJ)": 24.7}}, {"form": "[CeF₃(H₂O)₄]⁺", "spin": "singlet", "shape": "pentagonal bipyramidal", "donors": {"F": 3, "H₂O": 4}, "free_energy_above_it_with_no_outer_waters_kJ_per_mol": {"ωB97M-V": 1.9, "PBE0-D3(BJ)": -4.0, "r²SCAN-D4": 3.9, "LC-ωPBE-D3(BJ)": -7.8}}], "B3LYP-D4_harmonic_wavenumbers_cm⁻¹": "52i 51 66 77 83 90 103 108 112 126 133 135 137 150 160 162 187 210 216 222 236 246 259 287 307 358 373 394 423 430 456 465 470 474 486 547 1553 1566 1570 1570 1573 3741 3747 3750 3753 3754 3823 3824 3829 3833 3834", "B3LYP-D4_atoms_Å": "Ce 0.000 0.000 0.000; F -0.068 -1.213 -1.724; F 0.239 -0.059 2.095; F 1.679 1.203 -0.390; O -0.864 2.216 0.981; O -0.711 1.564 -1.911; O -0.907 -2.272 0.787; O 2.023 -1.529 0.194; O -2.535 -0.098 -0.140; H 1.778 -2.445 0.409; H -1.199 2.150 1.890; H -0.892 -2.989 0.134; H -2.985 0.718 0.135; H -1.625 1.425 -2.210; H -0.646 2.513 -1.719; H -0.498 -2.639 1.587; H -2.903 -0.804 0.416; H -1.557 2.675 0.480; H 2.671 -1.273 0.870", "forms_compared_with_outer_waters": {"about": "Each is from its own search, and as DFT left it. Their free energies are by ωB97M-V and the learned potential's vibrations, and are unsure by about 10 kJ/mol. ", "forms": [{"form": "[CeF₃(H₂O)₅]⁺", "spin": "singlet", "shape": "dodecahedral", "donors": {"F": 3, "H₂O": 5}, "free_energy_kJ_per_mol": 0}, {"form": "[CeF₃(H₂O)₆]⁺", "spin": "singlet", "shape": "tricapped trigonal prismatic", "donors": {"F": 3, "H₂O": 6}, "free_energy_kJ_per_mol": 26}]}, "its_clusters_with_outer_waters": [{"hydrogen_bonds_given_to_the_outer_waters": 10, "hydrogen_bonds_taken_from_them": 4, "ωB97M-V_charge_on_them_e": 0.45, "B3LYP-D4_bonds_to_the_centre_Å": {"F": [2.102, 2.153, 2.154], "H₂O": [2.5, 2.534, 2.536, 2.542, 2.6]}, "ωB97M-V_chemical_potential_less_that_with_no_outer_waters_kJ_per_mol": -6.8}], "the_first_cluster's_B3LYP-D4_atoms_Å": "Ce 0.000 0.000 0.000; F 0.322 -0.733 -1.999; F -0.162 -0.602 2.062; F 1.984 0.694 0.020; O -0.122 2.058 1.414; O -0.121 1.927 -1.654; O -1.597 -2.051 -0.038; O 1.342 -2.129 0.312; O -2.411 0.749 -0.218; H 1.334 -2.721 -0.483; H -0.841 2.064 2.091; H -1.594 -2.433 -0.954; H -2.667 1.656 0.094; H -0.823 1.712 -2.301; H -0.387 2.788 -1.243; H -1.231 -2.751 0.562; H -3.069 0.137 0.192; H -0.255 2.885 0.891; H 0.883 -2.665 0.995; O -2.268 2.125 3.159; H -2.476 1.174 3.337; H -2.197 2.557 4.023; O 1.170 -3.918 -1.772; H 0.270 -3.811 -2.137; H 1.196 -4.824 -1.428; O -2.538 -0.613 3.317; H -3.173 -0.816 2.594; H -1.663 -0.626 2.866; O -2.509 0.929 -2.961; H -2.615 0.837 -1.984; H -3.104 1.651 -3.215; O -1.803 -3.216 4.074; H -2.177 -2.318 3.912; H -2.572 -3.791 4.204; O -3.194 3.145 0.805; H -3.011 2.885 1.740; H -4.141 3.346 0.756; O -1.307 -2.767 -2.640; H -0.703 -1.994 -2.638; H -2.096 -2.454 -3.147; O -0.450 -3.732 1.758; H -0.431 -4.688 1.603; H -0.929 -3.601 2.616; O -0.838 4.099 -0.236; H -1.771 4.027 0.059; H -0.597 5.054 -0.280; O -3.374 -1.514 -3.953; H -4.256 -1.685 -3.589; H -3.130 -0.615 -3.622; O -3.925 -1.173 0.975; H -4.777 -1.527 0.677; H -3.220 -1.735 0.570; O -0.033 6.718 -0.393; H -0.295 7.262 0.367; H -0.392 7.188 -1.162"}, {"species": "[CeF₃(H₂O)₄]", "spin": "doublet", "spins_tried": ["doublet"], "ωB97M-V_⟨S²⟩": 0.751, "coordination_number": 7, "shape": "distorted pentagonal bipyramidal", "opposite_each_other": ["F and H₂O", "F and H₂O"], "bonds_to_the_centre": [{"donor": "F", "B3LYP-D4_lengths_Å": [2.227, 2.231, 2.283], "ωB97M-V_bond_orders": [0.68, 0.67, 0.58]}, {"donor": "H₂O", "B3LYP-D4_lengths_Å": [2.662, 2.682, 2.686, 2.796], "ωB97M-V_bond_orders": [0.24, 0.24, 0.23, 0.18]}], "ωB97M-V_charges_e": {"Ce": 1.41, "F, on average": -0.62, "H₂O, on average": 0.11}, "ωB97M-V_spin_on_the_centre": 1.01, "most_positive_proton": {"on": "O", "ωB97M-V_charge_e": 0.426, "B3LYP-D4_bond_length_Å": 0.97}, "ωB97M-V_levels_eV": {"highest filled": -8.02, "lowest empty": 0.379}, "ωB97M-V_dipole_D": 18.84, "ωB97M-V_SMD_solvation_energy_kJ_per_mol": -265.6, "B3LYP-D4_zero_point_energy_kJ_per_mol": 254.0, "symmetry_number": 1, "searched": {"relaxations by the learned potential": 699, "constitutions ranked by DFT": 38, "forms that DFT began to relax": 22}, "other_forms": [{"form": "[CeF₃(H₂O)₃]", "spin": "doublet", "shape": "octahedral", "donors": {"F": 3, "H₂O": 3}, "free_energy_above_it_with_no_outer_waters_kJ_per_mol": {"ωB97M-V": -4.1, "PBE0-D3(BJ)": -8.4, "r²SCAN-D4": -1.9, "LC-ωPBE-D3(BJ)": -10.4}}, {"form": "[CeF₃(H₂O)₂]", "spin": "doublet", "shape": "trigonal bipyramidal", "donors": {"F": 3, "H₂O": 2}, "free_energy_above_it_with_no_outer_waters_kJ_per_mol": {"ωB97M-V": -5.0, "PBE0-D3(BJ)": -12.9, "r²SCAN-D4": -2.1, "LC-ωPBE-D3(BJ)": -15.5}}], "B3LYP-D4_harmonic_wavenumbers_cm⁻¹": "12 31 43 50 59 70 76 81 85 90 106 120 126 177 179 189 191 220 227 244 264 268 302 326 336 344 353 393 395 575 1562 1565 1566 1584 3612 3762 3766 3767 3817 3840 3845 3846", "B3LYP-D4_atoms_Å": "Ce 0.000 0.000 0.000; F 1.364 -1.719 0.375; F 1.519 1.675 0.311; F -0.717 0.375 2.079; O -0.896 -1.026 -2.316; O 1.474 0.863 -2.213; O -1.780 1.749 -0.928; O -2.064 -1.673 0.371; H -0.210 -1.057 -3.001; H -1.278 -1.917 -2.300; H 0.968 1.386 -2.854; H 1.790 1.508 -1.548; H -2.490 1.375 -1.473; H -2.233 2.294 -0.264; H -2.599 -1.451 1.149; H -2.701 -1.765 -0.354", "forms_compared_with_outer_waters": {"about": "Each is from its own search, and as DFT left it. Their free energies are by ωB97M-V and B3LYP-D4's vibrations, since the learned potential's were in doubt here.", "forms": [{"form": "[CeF₃(H₂O)₄]", "spin": "doublet", "shape": "pentagonal bipyramidal", "donors": {"F": 3, "H₂O": 4}, "free_energy_kJ_per_mol": 0}, {"form": "[CeF₃(H₂O)₄]", "spin": "doublet", "shape": "capped trigonal prismatic", "donors": {"F": 3, "H₂O": 4}, "free_energy_kJ_per_mol": 12}, {"form": "[CeF₃(H₂O)₃]", "spin": "doublet", "shape": "octahedral", "donors": {"F": 3, "H₂O": 3}, "free_energy_kJ_per_mol": 18}]}, "its_clusters_with_outer_waters": [{"hydrogen_bonds_given_to_the_outer_waters": 7, "hydrogen_bonds_taken_from_them": 9, "ωB97M-V_charge_on_them_e": -0.1, "B3LYP-D4_bonds_to_the_centre_Å": {"F": [2.288, 2.303, 2.329], "H₂O": [2.626, 2.639, 2.65, 2.703]}, "ωB97M-V_chemical_potential_less_that_with_no_outer_waters_kJ_per_mol": -35.6}], "the_first_cluster's_B3LYP-D4_atoms_Å": "Ce 0.000 0.000 0.000; F -1.084 -1.990 -0.315; F -0.109 0.379 -2.296; F -1.961 1.207 -0.033; O 2.395 -0.708 -0.811; O -0.638 0.380 2.533; O 1.334 -1.351 1.924; O 0.241 -3.777 1.183; O 2.372 1.275 -2.707; O 1.359 2.266 -0.209; H 3.072 -0.621 -0.098; H 2.658 -0.104 -1.539; H -0.556 1.330 2.828; H 0.145 -0.091 2.873; H 1.098 -2.290 1.733; H 2.308 -1.270 1.820; H -0.260 -3.910 2.024; H -0.348 -3.225 0.618; H 2.720 1.378 -3.604; H 1.433 0.985 -2.796; H 0.793 3.019 -0.529; H 1.981 2.105 -0.946; O -1.904 3.679 0.983; H -2.011 2.758 0.646; H -1.339 4.089 0.294; O -0.361 2.980 3.146; H -0.893 3.330 2.387; H 0.577 3.106 2.879; O -2.586 -1.554 3.178; H -3.002 -1.752 2.302; H -1.957 -0.824 2.992; O 4.414 1.497 2.849; H 4.362 1.315 3.800; H 3.650 2.096 2.658; O -3.585 -2.132 0.677; H -2.697 -2.128 0.253; H -3.992 -1.282 0.390; O 3.968 -0.735 1.400; H 4.736 -1.322 1.459; H 4.184 0.072 1.941; O 2.293 3.111 2.198; H 2.030 2.826 1.285; H 2.598 4.026 2.101; O -4.469 0.387 -0.123; H -3.550 0.754 -0.084; H -4.953 0.844 0.580; O -1.129 -3.833 3.562; H -1.676 -3.009 3.461; H -1.771 -4.546 3.694; O -0.221 4.234 -1.172; H -0.623 3.742 -1.937; H 0.213 5.015 -1.546; O -1.303 2.625 -3.053; H -1.046 2.795 -3.972; H -0.875 1.763 -2.818; O 2.338 -3.552 -0.809; H 1.710 -3.728 -0.084; H 2.347 -2.576 -0.888"}], "run_times": ["a search by a learned potential (OrbMol-v2, with a cheap continuum), with single points by B3LYP-D4 in C-PCM water in PySCF, 3 runs (3 to 22 atoms): 18 to 429 s each on 8 vCPUs (AMD EPYC).", "relaxation of the likeliest forms by B3LYP-D4 in C-PCM water, in PySCF, 6 runs (10 to 22 atoms): 88 to 1,763 s each on 8 vCPUs (AMD EPYC, Intel Xeon).", "a search by a learned potential (OrbMol-v2, with a cheap continuum), with single points and forces by B3LYP-D4 in C-PCM water in PySCF, 2 runs (22 atoms): 392 to 818 s each on 8 vCPUs (AMD EPYC, Intel Xeon).", "a search by a learned potential (OrbMol-v2, with a cheap continuum and a closed-shell stand-in for the centre), with single points and forces by B3LYP-D4 in C-PCM water in PySCF, 2 runs (22 atoms): 679 to 820 s each on 8 vCPUs (AMD EPYC).", "relaxation of the likeliest forms by B3LYP-D4 in C-PCM water, in PySCF (3 atoms): 17 s on 4 vCPUs (AMD EPYC).", "vibrations by B3LYP-D4 in C-PCM water, in PySCF, 2 runs (2 to 3 atoms): 5 to 7 s each on 4 vCPUs (AMD EPYC).", "def2-TZVPD single points in PySCF, in four functionals in SMD water, and in ωB97M-V also in C-PCM and a vacuum, 14 runs (2 to 22 atoms): 5 to 1,033 s each on 4 vCPUs (AMD EPYC, Intel Xeon).", "vibrations by B3LYP-D4 in C-PCM water, in PySCF, 7 runs (10 to 22 atoms): 183 to 1,064 s each on 16 vCPUs (AMD EPYC, Intel Xeon).", "a search of outer waters by a learned potential (OrbMol-v2, with a cheap continuum), 5 runs (49 to 58 atoms): 657 to 1,129 s each on 32 vCPUs (AMD EPYC, Intel Xeon).", "relaxation with outer waters by B3LYP-D4 in C-PCM water, in PySCF, 4 runs (49 to 55 atoms): 1,052 to 2,446 s each on 16 vCPUs (AMD EPYC, Intel Xeon).", "a search of outer waters by a learned potential (OrbMol-v2, with a cheap continuum), with a closed-shell stand-in for the centre, 5 runs (49 to 58 atoms): 846 to 1,625 s each on 32 vCPUs (AMD EPYC, Intel Xeon).", "def2-TZVPD single points in PySCF, in three functionals in SMD water, 4 runs (52 to 58 atoms): 785 to 1,458 s each on 32 vCPUs (AMD EPYC, Intel Xeon).", "relaxation with outer waters by B3LYP-D4 in C-PCM water, in PySCF, 6 runs (52 to 58 atoms): 1,010 to 3,835 s each on 32 vCPUs (AMD EPYC, Intel Xeon).", "vibrations with outer waters by B3LYP-D4 in C-PCM water, in PySCF, 15 runs (49 to 58 atoms): 1,654 to 4,006 s each on 32 vCPUs (AMD EPYC, Intel Xeon).", "relaxation of the likeliest forms by B3LYP-D4 in C-PCM water, in PySCF, 2 runs (22 atoms): 1,014 to 1,392 s each on 16 vCPUs (AMD EPYC).", "a search by a learned potential (OrbMol-v2, with a cheap continuum and a closed-shell stand-in for the centre), with single points by B3LYP-D4 in C-PCM water in PySCF (22 atoms): 769 s on 8 vCPUs (AMD EPYC).", "a search for forms with more bound waters by a learned potential (OrbMol-v2, with a cheap continuum), with single points by B3LYP-D4 in C-PCM water in PySCF (22 atoms): 266 s on 8 vCPUs (Intel Xeon).", "def2-TZVPD single points in PySCF, in three functionals in SMD water (49 atoms): 1,299 s on 16 vCPUs (AMD EPYC).", "relaxation by B3LYP-D4 in C-PCM water, in PySCF (2 atoms): 17 s on 4 vCPUs (AMD EPYC)."]}